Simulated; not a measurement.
{"formula": "Cu2CoSnS4", "space_group": "I-42m", "property": "relaxed structure and ground state", "method": {"name": "rVV10", "program": "VASP 6.6.1", "in_general": "The crystal is relaxed with density functional theory in VASP, a plane-wave PAW code, using rVV10, a nonlocal van der Waals functional, with spin. DFT starts from a learned potential's guess (PET-MAD or PET-OMat) where that lies near the starting structure, and from the starting structure too where the guess goes far. A few collinear magnetic orders are tried wherever a moment survives, and the relaxation keeps the starting symmetry unless such an order lowers it. All this is at 0 K, for perfectly ordered crystals, without zero-point energy, spin–orbit coupling or a Hubbard U. VASP gives the energies, forces and stresses, and our own optimiser moves the atoms and the cell, with the stress corrected for the finite cutoff.", "caveats": ["This functional's exchange is a GGA's, which makes a magnetic insulator's gap far too narrow, or closes it. In our test rev-vdW-DF2 gave NiCl₂ 1.0 eV, where HSE06 gave 4.2.", "The ground state's runs didn't search the filling of the open d or f shell, so a state of lower energy, perhaps with a gap, may have been missed."]}, "notes": ["This functional's exchange is a GGA's, which makes a magnetic insulator's gap far too narrow, or closes it. In our test rev-vdW-DF2 gave NiCl₂ 1.0 eV, where HSE06 gave 4.2."], "caution": "Some of these results are doubtful; see the notes after them.", "values": {"volume_Å3_per_atom": 19.99, "density_g_per_cm3": 4.5, "formation_energy_eV_per_atom": -0.367, "band_gap_eV": 0.06, "least_direct_gap_eV": 0.11, "magnetic_order": "antiferromagnetic", "net_spin_moment_μB_per_formula_unit": 0.0, "largest_atomic_spin_moment_μB": 1.94}, "structure": {"cell": {"a": 5.448, "c": 10.777}, "sites": [["Cu", "4d", 0, 0.5, 0.25], ["Co", "2a", 0, 0, 0], ["Sn", "2b", 0, 0, 0.5], ["S", "8i", 0.2305, 0.2305, 0.1313]], "relaxed_in": "rVV10", "starting_structure": "a measured one from the Crystallography Open Database", "before_relaxation": {"space_group": "I-42m", "cell": {"a": 5.396, "c": 10.789}, "sites": [["Cu", "4d", 0, 0.5, 0.25], ["Co", "2a", 0, 0, 0], ["Sn", "2b", 0, 0, 0.5], ["S", "8i", 0.2421, 0.2421, 0.1332]]}}, "measured": ["Measured at an unlisted temperature: a = 5.396 Å and c = 10.789 Å (Gulay et al., Journal of Alloys and Compounds 377, 306, 2004; COD 1533607). The relaxed volume is 1.8% larger. In the measured cell, the relaxed fractional coordinates put every atom within 0.10 Å of its measured place. One Co atom's 4 nearest S in the measured crystal lie at a mean of 2.34 Å, and in the relaxed one the same atoms lie at a mean of 2.27 Å. Either the calculation or the measurement may be at fault, since published coordinates are often much less sure than the cell."], "notes_on_the_results": {"notes": ["Relaxed Cu₂CoSnS₄: space group I-42m, 8 atoms in the primitive cell, 19.99 Å³ per atom, 4.50 g/cm³", "Neighbours: Cu has 4 S at 2.32 Å [CuS₄ tetrahedron]. Co has 4 S at 2.27 Å [CoS₄ tetrahedron, angles 103 to 113°]. Sn has 4 S at 2.51 Å [SnS₄ tetrahedron]. S has 1 Co at 2.27 Å, 2 Cu at 2.32 Å and 1 Sn at 2.51 Å. The shortest Cu–Co distance is 3.83 Å, Cu–Sn 3.83 Å, Cu–Cu 3.85 Å and Co–Sn 3.85 Å.", "Formation energy: −0.367 eV per atom, from fcc Cu (space group Fm-3m), ferromagnetic hcp Co (space group P6_3/mmc), grey Sn (space group Fd-3m) and orthorhombic S₈ (space group Fddd).", "Magnetism: antiferromagnetic, with no net moment. Spins are opposed in half of the Co–Co pairs at 5.45 Å and in half at 6.62 Å. The spins form alternating (101) layers, 4.9 Å apart. The moments within atomic spheres, whose radii are about 0.4 of each atom's shortest bond and so grow with it, are Cu ±0.04, Co ±1.94, S ±0.05 μB.", "This is the lowest state found from five collinear starts. On the structure relaxed from parallel spins, rougher runs with fewer k-points give the states these energies in meV per Co, by the share of Co–Co pairs that are opposed: this order (half at 5.46 Å and half at 6.62 Å), −57; none at 5.46 Å and all at 6.62 Å, −44; all at 5.46 Å and half at 6.62 Å, −28; parallel, 0. With each relaxed and with the full k-points, this state lies 54 meV per Co below parallel spins. The list leaves out the state without moments, which lies at +497.", "By our own fit to the orders' energies, the couplings compete. So a non-collinear order, which this search leaves out, is likely to be lower.", "Band gap (rVV10): 0.06 eV, indirect. The least direct gap is 0.11 eV. That is in the zone of the magnetic cell, which is twice as large as the crystal's primitive cell and folds its bands."]}, "run_times": {"this_calculation": ["VASP, rVV10 single point, 5 runs (8 atoms): from 42 s (147 k-points, light settings) to 2.2 min (288 k-points, spin-polarised) on 16 vCPUs, summing to 6.9 min.", "VASP, rVV10 single point, 6 runs (16 atoms, 64 k-points, spin-polarised): from 99 s to 3.7 min (both of those: light settings) on 32 vCPUs, summing to 16 min.", "The learned potential PET-OMat, finite-difference Hessian to precondition DFT's relaxation, 2 runs: 11 s (8 atoms) and 13 s (16 atoms) on 4 vCPUs (AMD EPYC).", "VASP, rVV10 relaxation (8 atoms, 147 k-points, spin-polarised, 3 steps): 4.3 min on 16 vCPUs (AMD EPYC).", "VASP, rVV10 relaxation (16 atoms, 30 k-points, spin-polarised, 3 steps): 5.9 min on 32 vCPUs (AMD EPYC).", "VASP, rVV10 single point with band energies (16 atoms, 64 k-points, bands at 198 k-points, spin-polarised): 26 min on 32 vCPUs (AMD EPYC).", "Together these used 28 vCPU-hours."]}}